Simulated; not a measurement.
{"formula": "Y2Ta4Al3N3", "space_group": "C2/c", "property": "electric field gradients and quadrupole couplings", "method": {"name": "r²SCAN", "program": "dft", "known_error": "In our tests on 74 crystals, 83 quadrupole couplings of various elements lay typically 10% from the measured ones, and within 25% four times in five, though small ones can be far off."}, "notes": ["The gradients are for atoms at rest. Vzz is the tensor's principal value of largest size. A coupling is the size of eQVzz/h, for the isotope's tabulated quadrupole moment Q (Stone, IAEA, INDC(NDS)-0833, 2021). A site's number counts its element's sites in the structure's order.", "Spin–orbit coupling is left out, which can move the gradients at and beside Ta. In our tests it moved some heavy elements' by next to nothing, and Bi's in Bi₂Se₃ by over half."], "caution": "Some of these results are doubtful; see the notes after them.", "values": {"sites": {"Y": {"Vzz_1e21_V_per_m2": 3.06, "asymmetry": 0.46}, "Ta1": {"Vzz_1e21_V_per_m2": -5.3, "asymmetry": 0.28, "isotope": "181Ta", "quadrupole_coupling_size_MHz": 407, "highest_NQR_line_MHz": 86.4}, "Ta2": {"Vzz_1e21_V_per_m2": -5.34, "asymmetry": 0.14, "isotope": "181Ta", "quadrupole_coupling_size_MHz": 409, "highest_NQR_line_MHz": 87.5}, "Al1": {"Vzz_1e21_V_per_m2": -3.08, "asymmetry": 0.3, "Vzz_axis": "at 89° to its shortest bond (to Al)", "isotope": "27Al", "quadrupole_coupling_size_MHz": 10.9, "highest_NQR_line_MHz": 3.22}, "Al2": {"Vzz_1e21_V_per_m2": -3.14, "asymmetry": 0.36, "Vzz_axis": "at 89° to its shortest bond (to Al)", "isotope": "27Al", "quadrupole_coupling_size_MHz": 11.1, "highest_NQR_line_MHz": 3.25}, "N1": {"Vzz_1e21_V_per_m2": 0.34, "asymmetry": 0.93, "isotope": "14N", "quadrupole_coupling_size_MHz": 0.168, "highest_NQR_line_MHz": 0.166}, "N2": {"Vzz_1e21_V_per_m2": -0.36, "asymmetry": 0.43, "isotope": "14N", "quadrupole_coupling_size_MHz": 0.18, "highest_NQR_line_MHz": 0.154}}}, "structure": {"cell": {"a": 9.583, "b": 5.533, "c": 14.285, "beta": 103.24}, "sites": [["Y", "8f", 0.041, 0.0808, 0.8845], ["Ta", "8f", 0.1105, 0.4089, 0.079], ["Ta", "8f", 0.2268, 0.4209, 0.4208], ["Al", "4e", 0, 0.4263, 0.25], ["Al", "8f", 0.2447, 0.1595, 0.251], ["N", "4c", 0.25, 0.25, 0], ["N", "8f", 0.0837, 0.2506, 0.5]], "relaxed_in": "r²SCAN", "starting_structure": "a calculated one from the Open Quantum Materials Database"}, "ground_state": {"method": "r²SCAN", "program": "dft", "energy_above_hull_meV_per_atom": 134, "magnetic_order": "none"}, "notes_on_the_results": {"notes": ["By Löwdin's projections, Al1's p orbital along the axis of Vzz holds 1.01 electrons, and the two across it 0.74 each on average; Al2's p orbital along the axis of Vzz holds 1.01 electrons, and the two across it 0.74 each on average. These counts move charge from anions to cations, so they compare only between sites with like neighbours, and to about 0.03 electron. In our tests such counts followed large changes of a gradient, but not always those of about 10%.", "At Y, Ta1, Ta2, N1 and N2, a coarser mesh of k-points may change the gradient by up to a quarter, or by 0.04 × 10²¹ V/m² where it is small.", "Where the asymmetry is near 1, Vzz's sign and axis say little."]}, "run_times": {"this_property": ["r²SCAN single point with electric field gradients, 2 runs (24 atoms): 14 s (243 k-points) and 35 s (576 k-points) on 16 vCPUs (Intel Xeon).", "r²SCAN single point (24 atoms, 243 k-points): 18 s on 16 vCPUs (AMD EPYC).", "Together these used 18 vCPU-minutes."]}}